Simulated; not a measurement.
{"formula": "YCoO3", "space_group": "Pnma", "property": "band gap", "method": {"name": "HSE06, without phonons or spin–orbit coupling, but for the values that name the coupling", "program": "dft", "known_error": "In our tests on eight compounds of Cr, Fe, Co or Ni without moments, HSE06's gap was always wider than the measured one, by 0.5 to 2.3 eV, about as much as it lay above plain r²SCAN's."}, "notes": ["If this gap lies between the filled and the empty d levels of Co, HSE06 may overstate it, since in pyrite it sets such levels over 1 eV farther apart than GW does (Zhang and Jiang, 2021, Front. Chem. 9, 747972).", "HSE06's band edges were sought on its k-mesh, at points where the ground state's bands lie at or near their edges, and where its own levels pointed to a narrower gap. So a place that symmetry doesn't fix is usually taken from those bands, and is only rough.", "Coordinates of k are in the reciprocal axes of the conventional cell.", "The remaining notes are on the crystal's structure and ground state.", "A real form can lie above another if it is made at high pressure or temperature. DFT can also misrank two forms, as r²SCAN puts rutile above anatase, and hcp Co above bcc."], "caution": "The crystal's structure or ground state is in some doubt; see the notes after the results.", "values": {"band_gap_eV": 3.18, "gap_type": "direct", "valence_top_at": "near k = (0, 0.19, 0)", "conduction_bottom_at": "near k = (0, 0.19, 0)", "least_direct_gap_eV": 3.18, "band_gap_with_spin_orbit_eV": 3.17}, "structure": {"cell": {"a": 5.405, "b": 7.372, "c": 5.144}, "sites": [["Y", "4c", 0.0678, 0.25, 0.4825], ["Co", "4a", 0, 0, 0], ["O", "4c", 0.4737, 0.25, 0.5961], ["O", "8d", 0.2004, 0.5488, 0.6956]], "relaxed_in": "r²SCAN+U (U = 2.3 eV on Co)", "starting_structure": "a calculated one from the Materials Project"}, "ground_state": {"method": "r²SCAN+U", "program": "dft", "energy_above_hull_meV_per_atom": 17, "band_gap_eV": 1.92, "magnetic_order": "none"}, "notes_on_the_results": {"notes": ["The conduction bands are as low at Γ, to within 0.01 eV.", "The gap with spin–orbit coupling is HSE06's, less the 0.01 eV that the coupling takes from the gap in r²SCAN on this structure.", "In r²SCAN the coupling makes the gap direct.", "The remaining notes are on the crystal's structure and ground state.", "The crystal's relaxation began in space group P-1 with 20 atoms in the primitive cell, and ended within 0.03 Å of the higher symmetry of space group Pnma.", "The crystal lies 17 meV per atom above another structure of this formula, one from our own calculations in space group P2_1/m."]}, "run_times": {"this_property": ["HSE06 single point with band energies (20 atoms, 54 k-points, bands at 10 k-points): 30 s on 16 vCPUs (AMD EPYC).", "r²SCAN single point, 2 runs (20 atoms): 10 s (54 k-points) and 24 s (200 k-points) on 4 vCPUs (AMD EPYC).", "r²SCAN single point with band energies (20 atoms, 54 k-points, bands at 80 k-points): 11 s on 16 vCPUs (AMD EPYC).", "r²SCAN single point with band energies (20 atoms, 54 k-points, bands at 24 k-points): 14 s on 4 vCPUs (AMD EPYC).", "r²SCAN+SOC single point with band energies (20 atoms, 54 k-points, with a search for the band edges over many further k-points): 14 s on 16 vCPUs (AMD EPYC).", "Together these used 18 vCPU-minutes.", "Of these, the runs added for a hybrid functional (methods run: HSE06) used 8.0 vCPU-minutes.", "Of these, the runs added for a study of the band edges with spin–orbit coupling (methods run: r²SCAN, r²SCAN+SOC) used 9.9 vCPU-minutes.", "A calculation may also rest on runs that weren't added for it."]}}